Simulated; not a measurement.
{"formula": "TlMnCl3", "space_group": "Pm-3m", "property": "the elastic constants, and the bulk, shear and Young's moduli, in a hybrid", "method": {"name": "small strains in a hybrid, starting from the crystal as relaxed in PBE0", "program": "dft", "run_in": "PBE0", "as_run": ["The DFT code strained the relaxed crystal in PBE0. Its stresses aren't corrected for its coarse k-mesh, since r²SCAN may not hold this insulator's state."], "in_general": "The crystal is strained slightly along each independent direction, in the hybrid that relaxed it and its own magnetic order. Each cell's atoms are relaxed on a coarse k-mesh, and r²SCAN's change of stress on a fine one corrects for that, except in a magnetic or correlated insulator, or where a strain nearly closes r²SCAN's gap. The moduli are Hill's means at 0 K. The DFT code relaxes the crystal and each strained cell's atoms, and gives the stresses. Our own scripts combine them and fit the constants."}, "notes": ["The DFT code strained the relaxed crystal in PBE0. Its stresses aren't corrected for its coarse k-mesh, since r²SCAN may not hold this insulator's state."], "values": {"bulk_modulus_in_GPa": 36, "shear_modulus_in_GPa": 17, "Young's_modulus_in_GPa": 45}, "structure": {"cell": {"a": 5.048}, "sites": [["Tl", "1a", 0, 0, 0], ["Mn", "1b", 0.5, 0.5, 0.5], ["Cl", "3c", 0, 0.5, 0.5]], "relaxed_in": "PBE0", "starting_structure": "a calculated one from the Materials Project"}, "notes_on_the_results": {"notes": ["Elastic constants in GPa (atoms relaxed under strains of about 1%): C₁₁ = 61.3, C₁₂ = 22.7, C₄₄ = 16.2.", "A polycrystal, by Hill's mean: bulk modulus 35.6 GPa, shear modulus 17.4 GPa, Young's modulus 44.8 GPa, Poisson's ratio 0.29."]}, "run_times": {"this_calculation": ["PBE0 relaxation in a fixed cell for the elastic constants, 3 runs (10 atoms, 16 k-points, spin-polarised, 1 step): 14 to 18 s each on 16 vCPUs (AMD EPYC), summing to 46 s."]}}